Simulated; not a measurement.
{"step": "SiCl4* → SiCl3* + Cl*", "covered_by": "Si*, 8 in the cell, or 5.9 a nm²", "face": "Mo₃Si(110)", "about": "Part of a network of reactions for the thermal atomic layer deposition of Mo3Si on itself. The slab was cut from the crystal at rev-vdW-DF2's lattice (a = 4.891 Å), and is 6.7 Å thick, with its lowest 44% of atoms held and Si outermost. In rev-vdW-DF2 it had the lowest surface energy of 15 endings of 5 low-index faces that aren't polar, each in its smallest cell, at chemical potentials midway between those of the film's equilibria with its two neighbouring solids. In rev-vdW-DF2's tests of this slab with Cl, CO and an adatom, a finer k-mesh than the energies' moved an energy of adsorption by up to 0.008 eV (0.5%), a wider cell (where the site was the same) by 0.005 eV (0.3%), and more held layers by 0.05 eV (3.1%), where the percentages are of those energies' mean size.", "method": "Plane-wave PAW DFT in our DFT code. rev-vdW-DF2 made the structures and vibrations, from starts that learned potentials proposed, and r²SCAN+rVV10, optB88-vdW and RPBE are single points on those structures. optB88-vdW is close kin to rev-vdW-DF2, so their agreement shows little. RPBE has no dispersion, so it binds large fragments too weakly, to the slab and to each other. A star marks what is adsorbed. Energies are electronic, with no zero-point energy unless they say so. PET-MAD ran with D3 dispersion. The slab is Mo48Si24, with its lowest 32 atoms held, in a cell of 1.35 nm² by 27.5 Å, with a dipole correction. Its k-mesh is 2×2 shifted for structures and 3×3 shifted for energies, which are extrapolated from a Gaussian smearing of 0.2 eV. Each energy had a search for lower electronic states. rev-vdW-DF2's also tested for a magnet, and the other methods have spin only where it found one. In a bond or a structure the slab's atoms are marked (s) and the layer's (l), and z is from the slab's highest atom under the layer alone. Atoms count as bonded within 1.22 times the sum of their covalent radii plus 0.1 Å, and hollows of different stacking aren't told apart. Wavenumbers are with the slab held still, so by the reduced mass the stretch of a bond to one of its atoms is too low, by up to about half where that atom is much the lighter. The layer is held still too, so the stretch of a heavy atom's bond to one of its light atoms can be several times too low. The layer serves as the surface. Its atoms stay near their places in the lowest arrangement found in which all touch the slab, and none of the slab's moves by over about 1.8 Å. Each energy is taken against that layer alone. Whatever the equation names is added to the whole layer. Whether such a layer would form, or last at a process's temperature, isn't tested here. Each reactant and product is at its lowest found, in a cell of its own with the whole layer. But SiCl4* was sought by landing the free molecule, so a lower form may lie behind a barrier. A path may pass through such a form, and the values still count from the given one.", "the_layer_alone_in_rev-vdW-DF2": {"copies_by_their_bonds": {"Si to 3 Mo and 2 Si": 8}, "contacts_of_bonding_length_between_copies": {"Si–Si": 8}}, "search": "The learned potential PET-MAD began 18 scans and 40 guesses with the bonds half made, and refined the lowest. DFT tried 1 of its lowest paths, and a lower one may exist. Moves between sites are taken to be faster than the step.", "known_errors": ["Against 15 barriers of small molecules on Ru, Rh, Ir and NiAl, derived from measurements (three are those of functionals that match molecular beams, one of them RPBE), the mean absolute error was 0.41 eV (46% of the mean size) in rev-vdW-DF2, 0.50 (55%) in r²SCAN+rVV10, 0.35 (39%) in optB88-vdW and 0.16 (18%) in RPBE. On average rev-vdW-DF2 put the 7 from the gas 0.56 eV (77%) too low, the 5 splittings on the surface 0.29 eV (31%) too low and the 3 recombinations 0.28 eV (22%) too high. In rev-vdW-DF2, 29 differences between them of over 0.2 eV (0.87 on average) were 58% off, and 86% had the right sign. So rev-vdW-DF2 missed our pass mark (0.2 eV and 25%, with differences under 50% off and 85% right in sign). RPBE met it. Trends between faces are barely tested. No measured case had a halogen, a precursor or a large ligand, or was on Mo or a silicide.", "That check is of clean faces. Among spectators only two values were checked, water's binding among O on Ru and CO's barrier to burning among O on Rh (with 0.44 of a layer, against the measured 0.5), and the mean absolute error was 0.18 eV (20% of the mean size) in rev-vdW-DF2, 0.33 (37%) in r²SCAN+rVV10, 0.18 (21%) in optB88-vdW and 0.27 (30%) in RPBE. These are too few for a pass.", "A lower arrangement may exist. A fragment that is no step's reactant has seldom had such a start.", "Of 161 random states and tops on covered faces, a search twice as long from another seed found one lower by over 0.1 eV for 29 (18%), by 1.12 eV at most, and only a higher one for 25. It found one for 1 of the 2 that had none.", "In 14 random cases with no spin in the narrower cells, VASP's r²SCAN+rVV10 gave the saddles' heights over their two ends within 0.008 eV of this program's on average (1.0% of their mean size), and 0.04 eV at worst."], "outcome": "The top is a saddle that was converged on DFT's forces, with a negative curvature along its mode. DFT relaxations from its two sides gave the structures before and after it. Those could stop at 0.05 eV/Å, so either may be a shelf and no true minimum.", "top_above_the_reactants_eV": {"covered": {"rev-vdW-DF2": 1.1, "r²SCAN+rVV10": 1.21, "optB88-vdW": 1.11, "RPBE": 1.43, "range": "0.33 eV, 27% of their mean size (0.11 eV without RPBE)"}, "clean": {"rev-vdW-DF2": 0.26, "r²SCAN+rVV10": 0.35, "optB88-vdW": 0.33, "RPBE": 0.62}}, "top_above_the_free_molecule_eV": {"covered": {"rev-vdW-DF2": 0.68, "r²SCAN+rVV10": 0.79, "optB88-vdW": 0.58, "RPBE": 1.65, "range": "1.07 eV, 116% of their mean size (0.21 eV without RPBE)", "signs": "agree"}, "clean": {"rev-vdW-DF2": -0.17, "r²SCAN+rVV10": -0.12, "optB88-vdW": -0.21, "RPBE": 0.92}}, "top_above_the_products_eV": {"covered": {"rev-vdW-DF2": 1.15, "r²SCAN+rVV10": 1.02, "optB88-vdW": 1.22, "RPBE": 0.92, "range": "0.30 eV, 28% of their mean size (0.20 eV without RPBE)"}, "clean": {"rev-vdW-DF2": 1.47, "r²SCAN+rVV10": 1.39, "optB88-vdW": 1.47, "RPBE": 1.41}}, "reaction_energy_eV": {"covered": {"rev-vdW-DF2": -0.06, "r²SCAN+rVV10": 0.19, "optB88-vdW": -0.12, "RPBE": 0.51, "range": "0.63 eV, 286% of their mean size (0.31 eV without RPBE)", "signs": "differ"}, "clean": {"rev-vdW-DF2": -1.21, "r²SCAN+rVV10": -1.04, "optB88-vdW": -1.14, "RPBE": -0.78}}, "rise_of_the_top_from_the_clean_face_eV": {"rev-vdW-DF2": 0.86, "r²SCAN+rVV10": 0.91, "optB88-vdW": 0.79, "RPBE": 0.72, "range": "0.19 eV, 23% of their mean size (0.12 eV without RPBE)", "signs": "agree"}, "rates": {"about": "By transition-state theory, at kT/h over the highest in free energy of the top and the two sides, with no tunnelling, diffusion or count of equivalent paths. Where two fragments meet, a constant is per site, and is to be multiplied by both coverages. The adsorbate's atoms vibrate harmonically on a rigid slab, with imaginary modes and those under 50 cm⁻¹ raised to that, which understates the entropy of what is loosely bound. They leave out the layer's own vibrations and the entropy of its arrangements.", "°C": [200, 300, 400], "forward": {"rev-vdW-DF2_zero_point_change_to_the_top_eV": -0.03, "rev-vdW-DF2_prefactor_over_the_top_at_300_°C_per_s": "1.1e+12", "log10_rate_constant_per_s": {"rev-vdW-DF2": [0.6, 2.6, 4.1], "r²SCAN+rVV10": [-0.6, 1.6, 3.2], "optB88-vdW": [0.5, 2.5, 4.0], "RPBE": [-2.9, -0.3, 1.6], "range": [3.5, 2.9, 2.5], "range_without_RPBE": [1.2, 1.0, 0.9]}}, "backward": {"rev-vdW-DF2_zero_point_change_to_the_top_eV": 0.0, "rev-vdW-DF2_prefactor_over_the_top_at_300_°C_per_s": "2.5e+12", "log10_rate_constant_per_s": {"rev-vdW-DF2": [0.1, 2.2, 3.8], "r²SCAN+rVV10": [1.5, 3.4, 4.7], "optB88-vdW": [-0.6, 1.6, 3.2], "RPBE": [2.6, 4.3, 5.5], "range": [3.2, 2.7, 2.3], "range_without_RPBE": [2.1, 1.8, 1.5]}}, "from_the_gas": {"about": "Of an ideal gas that is trapped at every collision, and then either leaves or takes this step, on 15 sites a nm².", "collisions_per_site_and_s_at_10_Pa": [6200.0, 5600.0, 5200.0], "log10_chance_per_collision": {"rev-vdW-DF2": [-11.3, -9.8, -8.8], "r²SCAN+rVV10": [-12.4, -10.7, -9.6], "optB88-vdW": [-10.2, -8.9, -8.0], "RPBE": [-21.5, -18.3, -16.0], "range": [11.3, 9.4, 8.0], "range_without_RPBE": [2.2, 1.8, 1.6]}}}, "in_rev-vdW-DF2": {"apart": {"SiCl4*": "no bond to the slab", "Cl*": "Cl to 1 Si", "SiCl3*": "Si to 1 Mo and 1 Si"}, "along_the_path": {"before": {"eV_against_the_top_on_the_structures_mesh": -1.02, "parting_Si2–Cl5_Å": 2.04, "bonded": "no bond to the slab"}, "top": {"eV_against_the_top_on_the_structures_mesh": 0.0, "parting_Si2–Cl5_Å": 2.21, "bonded": "Si to 1 Si"}, "after": {"eV_against_the_top_on_the_structures_mesh": -0.73, "parting_Si2–Cl5_Å": 3.42, "bonded": "Si to 1 Si; Cl to 1 Si"}}, "at_the_top": {"bonds_to_the_slab_Å": {"Si2–Si(l)": [2.6]}, "own_bonds_Å": {"Cl1–Si2": 2.09, "Si2–Cl3": 2.16, "Si2–Cl4": 2.07, "Si2–Cl5": 2.21}, "bader_charge_e": -0.37, "bader_charges_e": {"Cl1": -0.71, "Si2": 2.43, "Cl3": -0.69, "Cl4": -0.72, "Cl5": -0.68}, "work_function_eV": {"the_layer_alone": 4.85, "with_it": 5.61}, "wavenumbers_cm-1": "58i 20 28 31 58 98 127 160 190 204 230 285 419 456 525", "structure_Å": "Cl1 0.00 0.00 5.34; Si2 -0.97 0.06 3.50; Cl3 -1.07 -2.10 3.34; Cl4 -2.94 0.59 3.85; Cl5 -0.01 1.98 3.00; Si(l) -1.04 -0.25 0.92"}}, "notes": ["SiCl4* is taken as it lands from the gas, with no full bond from its Si to the slab. A form with one may be much lower, and may be the one in which it lands on another face.", "On the clean face, the reactants are still whole on both sides of the saddle, so it only changes how they're bound.", "The two faces' tops are bound in unlike ways, so their difference includes a change of path.", "In RPBE the reactant lies above the free molecule at this structure, so barriers and rates from that state mean little there."], "run_times": ["a search for a fragment's layers with the learned potential PET-MAD (104 atoms): 2,033 s on 16 vCPUs (AMD EPYC).", "anneals by molecular dynamics, and relaxations with a learned potential, and not DFT (80 atoms): 95 s on one shared H100.", "relaxations with a learned potential, and not DFT (80 atoms): 2 s on one shared H100.", "rev-vdW-DF2 relaxation of a slab in our DFT code, 5 runs (80 atoms): 58 to 92 s each on 16 vCPUs (AMD EPYC, Intel Xeon).", "rev-vdW-DF2 single point on a slab in our DFT code, with a search for lower electronic states, 4 runs (80 to 85 atoms): 26 to 894 s each on 16 vCPUs (AMD EPYC, Intel Xeon).", "a search for a fragment's poses with the learned potential PET-MAD (85 atoms): 502 s on 16 vCPUs (AMD EPYC).", "a search for a step's saddles with the learned potential PET-MAD (85 atoms): 1,368 s on 16 vCPUs (Intel Xeon).", "rev-vdW-DF2 search for a saddle and its ends in our DFT code, with the learned potential PET-MAD choosing the steps (85 atoms): 1,076 s on 16 vCPUs (Intel Xeon).", "r²SCAN+rVV10 single point on a slab in our DFT code, with a search for lower electronic states, 2 runs (80 to 85 atoms): 199 to 201 s each on 16 vCPUs (AMD EPYC).", "optB88-vdW single point on a slab in our DFT code, with a search for lower electronic states, 2 runs (80 to 85 atoms): 84 to 117 s each on 16 vCPUs (Intel Xeon).", "RPBE single point on a slab in our DFT code, with a search for lower electronic states, 2 runs (80 to 85 atoms): 57 to 87 s each on 16 vCPUs (AMD EPYC, Intel Xeon).", "rev-vdW-DF2 force constants of an adsorbate by finite differences in our DFT code (85 atoms): 865 s on 16 vCPUs (Intel Xeon)."]}